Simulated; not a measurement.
{"material": "KNb₀.₅Sb₀.₅O₃/Y₀.₅Bi₀.₅ScO₃ on SrTiO₃(001)", "family": "junctions of perovskite oxides", "design": {"substrate": "SrTiO3", "face": "001", "first": "KNb0.5Sb0.5O3", "second": "Y0.5Bi0.5ScO3"}, "junction": "KNb₀.₅Sb₀.₅O₃/Y₀.₅Bi₀.₅ScO₃ on SrTiO₃(001)", "structure": "perovskite", "substrate": "SrTiO₃", "face": "(001)", "method": {"program": "dft", "version": "0.2.0 for most permittivities and relaxations of superlattices", "settings": "PAW at 520 eV. Each layer is relaxed in r²SCAN as a strained bulk crystal. Its band edges are those of a dielectric-dependent hybrid, which is PBE0 with its share of exact exchange set once to the inverse of the layer's electronic permittivity in r²SCAN. r²SCAN adds the shifts from a finer k-mesh and from spin–orbit coupling. The potentials at the atoms of an r²SCAN superlattice line up the two layers, whose middles are held while the interfaces relax, and the barriers are the mean of its two interfaces'."}, "check_against_measurements": {"summary": "The barrier for holes was compared with five measured junctions (Schafranek et al., 2011; Treske et al., 2015; Baniecki et al., 2017; Kim et al., 2019; Hoffmann et al., 2026), which are too few for a verdict. Two of the five are photoemission values that their authors think 0.3 and 0.4 eV too small, and two more junctions were left out since laboratories disagree. Its mean error was 0.58 eV in a value, more than the measured values' mean size of 0.34 eV, and 0.43 eV in a change between two junctions, which beats predicting no change (0.73 eV) only through one of the five. Two barriers calculated as 1.1 eV were measured as 0.16 and 0.30 eV, and one calculated as −0.54 eV as 0.15 eV. HSE06, which hadn't been chosen beforehand, did better on the same five, with 0.37 eV in a value and 0.16 eV in a change. The barrier for electrons did worse than predicting no change, with a mean error of 1.2 eV on six junctions, whose values were derived from valence offsets and gaps, or from tunnelling fits that their authors call underestimates (Kim et al., 2017 and 2019; Cho et al., 2021). Alloys and the gaps are unchecked.", "properties": {"barrier for holes": {"bar": "missed, with too few cases, an error in a change of 0.43 eV, against a bar of 0.35 and 0.73 for predicting no change, and an error in a value of 0.58 eV, against a bar of 0.17", "least_change_taken_as_resolved": "0.75 eV"}}, "failed": {"barrier for electrons": "an error in a change of 0.83 eV, against a bar of 0.13 and 0.27 for predicting no change"}}, "warnings": "An alloy is one small ordered cell, the interfaces are undoped, and the atoms don't vibrate. Whether a layer could be grown, or would relax its strain, separate or take another structure, is untested. Each bulk layer keeps a centre of inversion, so a ferroelectric is calculated unpolarised. The superlattice's free planes can polarise. In five junctions with a titanate, barring their moves in the plane changed the r²SCAN line-up by up to 0.05 eV. Relaxed in the DFT code's r²SCAN, eleven alloys' lattice constants lay from 0.1% below to 0.8% above the interpolated ones, so an alloy's strains can be out by that much. Two B cations in equal amounts are in rock-salt order, whose gap may be far from a random alloy's. The layers share an AO plane at one interface and a BO₂ plane at the other, and the barriers are the mean of the two. Those planes leave no charge even where the cations' valences differ, so any electron gas is left out.", "definitions": "The barrier for electrons is the second layer's conduction edge less the first's, and that for holes is the first's valence edge less the second's. Of the four methods, the last is the result, and the only one that the check against measurements speaks of. The substrate only sets the lattice in the plane. Strain is positive under tension, against a lattice that in an alloy is interpolated linearly between calculated ones.", "barriers_from_the_first_layer_into_the_second_eV": {"r²SCAN": {"electrons": 1.316, "holes": -1.011}, "HSE06": {"electrons": 1.367, "holes": -1.333}, "dielectric-dependent hybrid": {"electrons": 1.253, "holes": -1.466}, "that hybrid with spin–orbit coupling": {"electrons": 0.667, "holes": -1.46}}, "calculated_alignment": "staggered (type II)", "layers": [{"material": "KNb₀.₅Sb₀.₅O₃", "is_an_ordered_model_of_an_alloy": true, "strains_along_the_cell_vectors_in_the_plane_percent": [-1.87, -1.87], "principal_strains_in_the_plane_percent": [-1.87, -1.87], "strain_along_the_growth_percent": 0.66, "mean_bonds_A": {"Nb–O": 1.971, "Sb–O": 1.968}, "mean_B_O_B_angles_degrees": {"in the plane": 179.9, "across the plane": 180.0}, "electronic_permittivity_r2scan": 4.39, "share_of_exact_exchange": 0.228, "orbitals_of_the_edges_r2scan": {"valence": {"O 2p": 1.0}, "conduction": {"O 2s": 0.216, "O 2p": 0.115, "Nb 4d": 0.332, "Sb 5s": 0.332}}, "gap_eV": {"r²SCAN": 3.378, "HSE06": 4.417, "dielectric-dependent hybrid": 4.957, "that hybrid with spin–orbit coupling": 4.954}, "structure_before_relaxing_A": {"symbols": ["O", "O", "O", "O", "O", "O", "O", "O", "O", "O", "O", "O", "Nb", "Sb", "Sb", "Nb", "K", "K", "K", "K"], "cell": [[5.524, 0.0, 0.0], [0.0, 5.524, 0.0], [0.0, 0.0, 8.05044]], "positions": [[1.2429, 1.5191, -0.201276], [4.0049, 1.2429, 0.201276], [1.5191, 4.2811, -0.201276], [4.2811, 4.0049, 0.201276], [0.276179, 0.0, 2.01261], [2.485821, 2.762, 2.01261], [1.2429, 1.5191, 4.226496], [4.0049, 1.2429, 3.823944], [1.5191, 4.2811, 4.226496], [4.2811, 4.0049, 3.823944], [-0.276179, 0.0, 6.03783], [3.038179, 2.762, 6.03783], [0.0, 0.0, 0.0], [2.762, 2.762, 0.0], [0.0, 0.0, 4.02522], [2.762, 2.762, 4.02522], [2.762, 0.0, 2.01261], [0.0, 2.762, 2.01261], [2.762, 0.0, 6.03783], [0.0, 2.762, 6.03783]]}, "structure_after_relaxing_A": {"symbols": ["O", "O", "O", "O", "O", "O", "O", "O", "O", "O", "O", "O", "Nb", "Sb", "Sb", "Nb", "K", "K", "K", "K"], "cell": [[5.524, 0.0, 0.0], [0.0, 5.524, 0.0], [-0.00164, 0.0, 8.012578]], "positions": [[1.379662, 1.382944, 8.012731], [4.141054, 1.381322, -0.000164], [1.381306, 4.142678, 8.012742], [4.142698, 4.141056, -0.000153], [0.000205, 1.4e-05, 2.004129], [2.760975, 2.762014, 2.00216], [1.378234, 1.380678, 4.006125], [4.142482, 1.379056, 4.006442], [1.379879, 4.144944, 4.006136], [4.144126, 4.143322, 4.006453], [5.522155, -1.4e-05, 6.008449], [2.761385, 2.761986, 6.010418], [-0.0, 0.0, 0.0], [2.762, 2.762, -0.0], [-0.00082, 0.0, 4.006289], [2.76118, 2.762, 4.006289], [2.762148, 0.000395, 2.003129], [-0.000968, 2.762395, 2.00316], [2.760212, -0.000395, 6.009449], [-0.000672, 2.761605, 6.009417]]}}, {"material": "Y₀.₅Bi₀.₅ScO₃", "is_an_ordered_model_of_an_alloy": true, "strains_along_the_cell_vectors_in_the_plane_percent": [-1.99, -1.99], "principal_strains_in_the_plane_percent": [-1.99, -1.99], "strain_along_the_growth_percent": 1.89, "mean_bonds_A": {"Sc–O": 2.094}, "mean_B_O_B_angles_degrees": {"in the plane": 141.5, "across the plane": 142.2}, "electronic_permittivity_r2scan": 5.15, "share_of_exact_exchange": 0.194, "orbitals_of_the_edges_r2scan": {"valence": {"O 2p": 0.81, "Bi 6s": 0.182}, "conduction": {"O 2s": 0.053, "O 2p": 0.091, "Sc 4s": 0.006, "Sc 3d": 0.39, "Y 4d": 0.106, "Bi 6p": 0.351}}, "gap_eV": {"r²SCAN": 3.683, "HSE06": 4.451, "dielectric-dependent hybrid": 4.744, "that hybrid with spin–orbit coupling": 4.16}, "structure_before_relaxing_A": {"symbols": ["O", "O", "O", "O", "O", "O", "O", "O", "O", "O", "O", "O", "Sc", "Sc", "Sc", "Sc", "Y", "Bi", "Y", "Bi"], "cell": [[5.524, 0.0, 0.0], [0.0, 5.524, 0.0], [0.0, 0.0, 8.066566]], "positions": [[1.2429, 1.5191, -0.201677], [4.0049, 1.2429, 0.201677], [1.5191, 4.2811, -0.201677], [4.2811, 4.0049, 0.201677], [0.276182, 0.0, 2.016642], [2.485818, 2.762, 2.016642], [1.2429, 1.5191, 4.23496], [4.0049, 1.2429, 3.831606], [1.5191, 4.2811, 4.23496], [4.2811, 4.0049, 3.831606], [-0.276182, 0.0, 6.049925], [3.038182, 2.762, 6.049925], [0.0, 0.0, 0.0], [2.762, 2.762, 0.0], [0.0, 0.0, 4.033283], [2.762, 2.762, 4.033283], [2.762, 0.0, 2.016642], [0.0, 2.762, 2.016642], [2.762, 0.0, 6.049925], [0.0, 2.762, 6.049925]]}, "structure_after_relaxing_A": {"symbols": ["O", "O", "O", "O", "O", "O", "O", "O", "O", "O", "O", "O", "Sc", "Sc", "Sc", "Sc", "Y", "Bi", "Y", "Bi"], "cell": [[5.524, 0.0, 0.0], [0.0, 5.524, 0.0], [0.0, 0.0, 8.120331]], "positions": [[1.104692, 1.654365, 7.571173], [3.79354, 1.0459, 0.494086], [1.73046, 4.4781, 7.626245], [4.419308, 3.869635, 0.549159], [0.689725, 0.156658, 2.030083], [2.138672, 3.039031, 2.030083], [1.104692, 1.654365, 4.609324], [3.79354, 1.0459, 3.56608], [1.73046, 4.4781, 4.554252], [4.419308, 3.869635, 3.511007], [4.834275, -0.156658, 6.090249], [3.385328, 2.484969, 6.090249], [0.0, -0.0, -0.0], [2.762, 2.762, -0.0], [0.0, -0.0, 4.060166], [2.762, 2.762, 4.060166], [2.854688, -0.285263, 2.030083], [-0.082846, 2.534073, 2.030083], [2.669312, 0.285263, 6.090249], [0.082846, 2.989927, 6.090249]]}}], "superlattice": {"thicknesses_A": {"KNb₀.₅Sb₀.₅O₃": 22.0, "Y₀.₅Bi₀.₅ScO₃": 26.4}, "atoms_held": [1, 3, 6, 8, 11, 14, 17, 20, 23, 26, 29, 31, 34, 36, 39, 42, 45, 48, 51, 53, 56, 59, 63, 66, 70, 73, 76, 79, 82, 85, 89, 92, 95, 98, 102, 105, 108, 111, 115, 118], "structure_before_relaxing_A": {"symbols": ["O", "O", "O", "O", "O", "O", "O", "O", "O", "O", "O", "O", "O", "O", "O", "O", "O", "O", "O", "O", "O", "O", "O", "O", "O", "O", "O", "O", "O", "O", "O", "O", "O", "Nb", "Nb", "Nb", "Sb", "Sb", "Sb", "Sb", "Sb", "Nb", "Nb", "Nb", "K", "K", "K", "K", "K", "K", "K", "K", "K", "K", "K", "O", "O", "O", "O", "O", "O", "O", "O", "O", "O", "O", "O", "O", "O", "O", "O", "O", "O", "O", "O", "O", "O", "O", "O", "O", "O", "O", "O", "O", "O", "O", "O", "O", "O", "O", "O", "O", "O", "O", "Sc", "Sc", "Sc", "Sc", "Sc", "Sc", "Sc", "Sc", "Sc", "Sc", "Sc", "Sc", "Sc", "Y", "Y", "Y", "Bi", "Bi", "Bi", "Y", "Y", "Y", "Y", "Bi", "Bi", "Bi"], "cell": [[5.524, 0.0, 0.0], [0.0, 5.524, 0.0], [-0.00451, 0.0, 48.425665]], "positions": [[1.381302, 1.382944, 0.000153], [1.379662, 1.382944, 8.012731], [1.378022, 1.382944, 16.025309], [4.139414, 1.381322, 8.012414], [4.137774, 1.381322, 16.024992], [1.382946, 4.142678, 0.000164], [1.381306, 4.142678, 8.012742], [1.379666, 4.142678, 16.02532], [4.141058, 4.141056, 8.012425], [4.139418, 4.141056, 16.025003], [0.000205, 1.4e-05, 2.004129], [5.522565, 1.4e-05, 10.016707], [5.520925, 1.4e-05, 18.029285], [2.760975, 2.762014, 2.00216], [2.759335, 2.762014, 10.014738], [2.757695, 2.762014, 18.027316], [1.378234, 1.380678, 4.006125], [1.376594, 1.380678, 12.018703], [1.374954, 1.380678, 20.031281], [4.142482, 1.379056, 4.006442], [4.140842, 1.379056, 12.01902], [4.139202, 1.379056, 20.031598], [1.379879, 4.144944, 4.006136], [1.378239, 4.144944, 12.018714], [1.376599, 4.144944, 20.031292], [4.144126, 4.143322, 4.006453], [4.142486, 4.143322, 12.019031], [4.140846, 4.143322, 20.031609], [5.522155, 5.523986, 6.008449], [5.520515, 5.523986, 14.021027], [2.761385, 2.761986, 6.010418], [2.759745, 2.761986, 14.022996], [2.758105, 2.761986, 22.035574], [-0.0, 0.0, 0.0], [5.52236, 0.0, 8.012578], [5.52072, 0.0, 16.025156], [2.76036, 2.762, 8.012578], [2.75872, 2.762, 16.025156], [5.52318, 0.0, 4.006289], [5.52154, 0.0, 12.018867], [5.5199, 0.0, 20.031445], [2.76118, 2.762, 4.006289], [2.75954, 2.762, 12.018867], [2.7579, 2.762, 20.031445], [2.762148, 0.000395, 2.003129], [2.760508, 0.000395, 10.015707], [2.758868, 0.000395, 18.028285], [5.523032, 2.762395, 2.00316], [5.521392, 2.762395, 10.015738], [5.519752, 2.762395, 18.028316], [2.760212, 5.523605, 6.009449], [2.758572, 5.523605, 14.022027], [5.523328, 2.761605, 6.009417], [5.521688, 2.761605, 14.021995], [5.520048, 2.761605, 22.034573], [1.100182, 1.654365, 23.515514], [1.100182, 1.654365, 31.635845], [1.100182, 1.654365, 39.756176], [3.78903, 1.0459, 24.558758], [3.78903, 1.0459, 32.679089], [3.78903, 1.0459, 40.79942], [3.79354, 1.0459, 0.494086], [1.72595, 4.4781, 23.570586], [1.72595, 4.4781, 31.690917], [1.72595, 4.4781, 39.811248], [4.414798, 3.869635, 24.613831], [4.414798, 3.869635, 32.734162], [4.414798, 3.869635, 40.854493], [4.419308, 3.869635, 0.549159], [0.685215, 0.156658, 26.094755], [0.685215, 0.156658, 34.215086], [0.685215, 0.156658, 42.335417], [2.134162, 3.039031, 26.094755], [2.134162, 3.039031, 34.215086], [2.134162, 3.039031, 42.335417], [1.100182, 1.654365, 28.673996], [1.100182, 1.654365, 36.794327], [1.100182, 1.654365, 44.914658], [3.78903, 1.0459, 27.630752], [3.78903, 1.0459, 35.751083], [3.78903, 1.0459, 43.871414], [1.72595, 4.4781, 28.618924], [1.72595, 4.4781, 36.739255], [1.72595, 4.4781, 44.859586], [4.414798, 3.869635, 27.575679], [4.414798, 3.869635, 35.69601], [4.414798, 3.869635, 43.816341], [4.829765, 5.367342, 22.03459], [4.829765, 5.367342, 30.154921], [4.829765, 5.367342, 38.275252], [4.829765, 5.367342, 46.395583], [3.380818, 2.484969, 30.154921], [3.380818, 2.484969, 38.275252], [3.380818, 2.484969, 46.395583], [5.51949, 0.0, 24.064672], [5.51949, 0.0, 32.185003], [5.51949, 0.0, 40.305334], [2.75749, 2.762, 24.064672], [2.75749, 2.762, 32.185003], [2.75749, 2.762, 40.305334], [2.762, 2.762, -0.0], [5.51949, 0.0, 28.124838], [5.51949, 0.0, 36.245169], [5.51949, 0.0, 44.3655], [2.75749, 2.762, 28.124838], [2.75749, 2.762, 36.245169], [2.75749, 2.762, 44.3655], [2.850178, 5.238737, 26.094755], [2.850178, 5.238737, 34.215086], [2.850178, 5.238737, 42.335417], [5.436644, 2.534073, 26.094755], [5.436644, 2.534073, 34.215086], [5.436644, 2.534073, 42.335417], [2.664802, 0.285263, 22.03459], [2.664802, 0.285263, 30.154921], [2.664802, 0.285263, 38.275252], [2.664802, 0.285263, 46.395583], [0.078336, 2.989927, 30.154921], [0.078336, 2.989927, 38.275252], [0.078336, 2.989927, 46.395583]]}, "structure_after_relaxing_A": {"symbols": ["O", "O", "O", "O", "O", "O", "O", "O", "O", "O", "O", "O", "O", "O", "O", "O", "O", "O", "O", "O", "O", "O", "O", "O", "O", "O", "O", "O", "O", "O", "O", "O", "O", "Nb", "Nb", "Nb", "Sb", "Sb", "Sb", "Sb", "Sb", "Nb", "Nb", "Nb", "K", "K", "K", "K", "K", "K", "K", "K", "K", "K", "K", "O", "O", "O", "O", "O", "O", "O", "O", "O", "O", "O", "O", "O", "O", "O", "O", "O", "O", "O", "O", "O", "O", "O", "O", "O", "O", "O", "O", "O", "O", "O", "O", "O", "O", "O", "O", "O", "O", "O", "Sc", "Sc", "Sc", "Sc", "Sc", "Sc", "Sc", "Sc", "Sc", "Sc", "Sc", "Sc", "Sc", "Y", "Y", "Y", "Bi", "Bi", "Bi", "Y", "Y", "Y", "Y", "Bi", "Bi", "Bi"], "cell": [[5.524, 0.0, 0.0], [0.0, 5.524, 0.0], [-0.00451, 0.0, 48.425665]], "positions": [[1.118473, 1.53573, -0.496872], [1.379662, 1.382944, 8.012731], [1.37083, 1.376674, 15.99322], [4.139414, 1.381322, 8.012414], [4.13333, 1.381828, 16.057073], [1.605269, 4.452418, -0.52336], [1.381306, 4.142678, 8.012742], [1.362321, 4.13868, 15.988359], [4.141058, 4.141056, 8.012425], [4.129234, 4.145876, 16.050067], [0.101084, 0.013384, 1.958209], [5.522565, 1.4e-05, 10.016707], [5.614268, -0.004115, 18.052054], [2.676619, 2.77113, 2.056896], [2.759335, 2.762014, 10.014738], [2.637304, 2.78492, 18.014328], [1.380877, 1.358871, 4.036471], [1.376594, 1.380678, 12.018703], [1.272004, 1.480779, 20.240138], [4.154307, 1.369074, 3.970611], [4.140842, 1.379056, 12.01902], [3.963552, 1.240614, 19.88466], [1.365948, 4.139673, 4.036994], [1.378239, 4.144944, 12.018714], [1.548293, 4.37275, 20.328052], [4.149834, 4.148453, 3.968778], [4.142486, 4.143322, 12.019031], [4.266991, 4.019726, 19.874137], [5.506326, 5.522125, 6.015246], [5.520515, 5.523986, 14.021027], [2.774452, 2.760448, 6.02383], [2.759745, 2.761986, 14.022996], [3.028363, 2.637971, 21.925885], [-0.099604, 0.012996, 0.009201], [5.52236, 0.0, 8.012578], [5.525164, -0.003304, 16.01794], [2.76036, 2.762, 8.012578], [2.74722, 2.761777, 16.023032], [5.52559, -0.006801, 4.029669], [5.52154, 0.0, 12.018867], [5.489605, 0.028036, 20.049557], [2.752136, 2.75509, 3.980409], [2.75954, 2.762, 12.018867], [2.795535, 2.81121, 20.042658], [2.747591, -0.025888, 2.055747], [2.760508, 0.000395, 10.015707], [2.7466, -0.002095, 17.991693], [5.523385, 2.727349, 2.068933], [5.521392, 2.762395, 10.015738], [5.507728, 2.736268, 17.994067], [2.761627, 5.520534, 6.017444], [2.758572, 5.523605, 14.022027], [5.520934, 2.758844, 6.017616], [5.521688, 2.761605, 14.021995], [5.553824, 2.920876, 22.093383], [1.291326, 1.544881, 23.662834], [1.100182, 1.654365, 31.635845], [1.103686, 1.654712, 39.752448], [3.870305, 1.036824, 24.356882], [3.78903, 1.0459, 32.679089], [3.796232, 1.055938, 40.799325], [3.85442, 1.025522, 0.020191], [1.855107, 4.518017, 23.648441], [1.72595, 4.4781, 31.690917], [1.723133, 4.477569, 39.801283], [4.458487, 3.889387, 24.631151], [4.414798, 3.869635, 32.734162], [4.406617, 3.883687, 40.862042], [4.536678, 3.829042, 0.034238], [0.718021, 0.115404, 26.11637], [0.685215, 0.156658, 34.215086], [0.697413, 0.154802, 42.306871], [2.175451, 3.063544, 26.102832], [2.134162, 3.039031, 34.215086], [2.132179, 3.045735, 42.311834], [1.134159, 1.645231, 28.674219], [1.100182, 1.654365, 36.794327], [1.129719, 1.632036, 44.894113], [3.813652, 1.054074, 27.565364], [3.78903, 1.0459, 35.751083], [3.805541, 1.04169, 43.872694], [1.718303, 4.451222, 28.662554], [1.72595, 4.4781, 36.739255], [1.758781, 4.498936, 44.810269], [4.45388, 3.861554, 27.576254], [4.414798, 3.869635, 35.69601], [4.442558, 3.855376, 43.831687], [5.024859, 5.529845, 21.969443], [4.830462, 5.369013, 30.150766], [4.829765, 5.367342, 38.275252], [4.917492, 5.367617, 46.35343], [3.392888, 2.481235, 30.153529], [3.380818, 2.484969, 38.275252], [3.311224, 2.539018, 46.334218], [5.647515, -0.007039, 24.094869], [5.51949, 0.0, 32.185003], [5.520569, 0.002846, 40.289509], [2.758598, 2.784186, 24.098388], [2.75749, 2.762, 32.185003], [2.756332, 2.766102, 40.293804], [2.768023, 2.816504, -0.013499], [5.539802, 0.008367, 28.117133], [5.51949, 0.0, 36.245169], [5.568312, 0.008796, 44.30359], [2.790185, 2.771026, 28.128659], [2.75749, 2.762, 36.245169], [2.732028, 2.764219, 44.327429], [2.902369, 5.269073, 26.000874], [2.850178, 5.238737, 34.215086], [2.862164, 5.241703, 42.329926], [5.485103, 2.569648, 26.08019], [5.436644, 2.534073, 34.215086], [5.429837, 2.539133, 42.320621], [2.748634, 0.346938, 22.223597], [2.665395, 0.286627, 30.161677], [2.664802, 0.285263, 38.275252], [2.670557, 0.317903, 46.351366], [0.10279, 3.001184, 30.137415], [0.078336, 2.989927, 38.275252], [-0.013629, 3.01971, 46.382452]]}}, "run_times": ["r²SCAN relaxation of a strained layer in the DFT code, 4 runs (20 atoms): 20 to 55 s each on 16 vCPUs (AMD EPYC, Intel Xeon).", "r²SCAN bands and permittivity of a strained layer in the DFT code, 2 runs (20 atoms): 73 to 76 s each on 16 vCPUs (AMD EPYC).", "r²SCAN, HSE06, dielectric-dependent hybrid and spin–orbit levels of a strained layer in the DFT code, 2 runs (20 atoms): 115 to 148 s each on 16 vCPUs (AMD EPYC).", "r²SCAN relaxation of the superlattice (120 atoms): 310 s on 16 vCPUs (AMD EPYC)."]}